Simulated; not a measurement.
{"formula": "PdGe", "space_group": "Pnma", "property": "relaxed structure and ground state", "method": {"name": "BEEF-vdW", "program": "VASP 6.6.1", "in_general": "The crystal is relaxed with density functional theory in VASP, a plane-wave PAW code, using BEEF-vdW, a nonlocal van der Waals functional that was trained on molecules, solids and surfaces, with spin. DFT starts from a learned potential's guess (PET-MAD or PET-OMat) where that lies near the starting structure, and from the starting structure too where the guess goes far. A few collinear magnetic orders are tried wherever a moment survives, and the relaxation keeps the starting symmetry unless such an order lowers it. All this is at 0 K, for perfectly ordered crystals, without zero-point energy, spin–orbit coupling or a Hubbard U. VASP gives the energies, forces and stresses, and our own optimiser moves the atoms and the cell, with the stress corrected for the finite cutoff."}, "structure": {"cell": {"a": 5.939, "b": 3.555, "c": 6.434}, "sites": [["Pd", "4c", 0.0038, 0.25, 0.1904], ["Ge", "4c", 0.186, 0.25, 0.575]], "relaxed_in": "BEEF-vdW", "starting_structure": "a measured one from the Crystallography Open Database", "before_relaxation": {"space_group": "Pnma", "cell": {"a": 5.782, "b": 3.481, "c": 6.259}, "sites": [["Pd", "4c", 0.005, 0.25, 0.188], ["Ge", "4c", 0.19, 0.25, 0.575]]}}, "values": {"volume_Å3_per_atom": 16.98, "density_g_per_cm3": 8.75, "formation_energy_eV_per_atom": -0.39, "band_gap_eV": 0.0, "magnetic_order": "none"}, "measured": ["Measured at an unlisted temperature: a = 5.782 Å, b = 3.481 Å and c = 6.259 Å (Zeitschrift für Metallkunde 41, 358, 1950; COD 1541126). The relaxed volume is 7.8% larger. In the measured cell, the relaxed fractional coordinates put every atom within 0.03 Å of its measured place."], "notes_on_the_results": {"notes": ["Relaxed PdGe: space group Pnma, 8 atoms in the primitive cell, 16.98 Å³ per atom, 8.75 g/cm³", "Neighbours: Pd has 6 Ge at 2.55 to 2.70 Å and 4 Pd (2 at 3.03 and 2 at 3.07 Å). Ge has 6 Pd at 2.55 to 2.70 Å and 2 Ge at 3.00 Å.", "Formation energy: −0.390 eV per atom, from fcc Pd (space group Fm-3m, ferromagnetic in BEEF-vdW, unlike the real metal) and Ge (space group Fd-3m).", "Magnetism: no moments. No lower state came from starting with parallel spins.", "Band gap (BEEF-vdW): none, so it is a metal. Its electrons could fill whole bands, but these overlap the next by at least 1.98 eV. The density of states at the Fermi level, averaged over about 0.1 eV, is 0.29 per eV per atom."]}, "run_times": {"this_calculation": ["VASP, BEEF-vdW single point, 4 runs (8 atoms): from 44 s (54 k-points, spin-polarised, light settings) to 2.2 min (168 k-points, spin-polarised, light settings) on 16 vCPUs, summing to 5.6 min.", "The learned potential PET-OMat, finite-difference Hessian to precondition DFT's relaxation, 2 runs (8 atoms): 9 to 11 s each on 4 vCPUs (Intel Xeon).", "VASP, BEEF-vdW relaxation, 2 runs (8 atoms): 3.8 min (144 k-points, 4 steps) and 4.8 min (320 k-points, 3 steps) on 16 vCPUs.", "VASP, BEEF-vdW single point with band energies (8 atoms, 320 k-points, bands at 170 k-points): 2.8 min on 16 vCPUs (Intel Xeon).", "Together these used 4.5 vCPU-hours."]}}